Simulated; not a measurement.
{"formula": "Ce3As2N2", "space_group": "C2/m", "property": "electric field gradients and quadrupole couplings", "method": {"name": "r²SCAN", "program": "dft", "known_error": "In our tests on 74 crystals, 83 quadrupole couplings of various elements lay typically 10% from the measured ones, and within 25% four times in five, though small ones can be far off."}, "notes": ["The gradients are for atoms at rest. Vzz is the tensor's principal value of largest size. A coupling is the size of eQVzz/h, for the isotope's tabulated quadrupole moment Q (Stone, IAEA, INDC(NDS)-0833, 2021). A site's number counts its element's sites in the structure's order.", "Spin–orbit coupling is left out, which can move the gradients at and beside Ce. In our tests it moved some heavy elements' by next to nothing, and Bi's in Bi₂Se₃ by over half."], "caution": "The crystal's structure or ground state is in some doubt; see the notes after the results.", "structure": {"cell": {"a": 12.378, "b": 3.951, "c": 7.046, "beta": 122.09}, "sites": [["Ce", "2a", 0, 0, 0], ["Ce", "4i", 0.1917, 0, 0.7474], ["As", "4i", 0.4361, 0, 0.6545], ["N", "4i", 0.204, 0, 0.0863]], "relaxed_in": "r²SCAN", "starting_structure": "a calculated one from the Alexandria database"}, "values": {"sites": {"Ce1": {"Vzz_1e21_V_per_m2": null}, "Ce2": {"Vzz_1e21_V_per_m2": null}, "As": {"Vzz_1e21_V_per_m2": 10.7, "asymmetry": 0.0, "Vzz_axis": "at 74° to its shortest bond (to Ce)", "isotope": "75As", "quadrupole_coupling_size_MHz": 80.6, "highest_NQR_line_MHz": 40.3}, "N": {"Vzz_1e21_V_per_m2": 0.3, "asymmetry": 0.08, "isotope": "14N", "quadrupole_coupling_size_MHz": 0.146, "highest_NQR_line_MHz": 0.113}}}, "ground_state": {"method": "r²SCAN", "program": "dft", "energy_above_hull_meV_per_atom": 19, "magnetic_order": "none"}, "notes_on_the_results": {"notes": ["In 10²¹ V/m², Vzz comes out as −24.8 (asymmetry 0.09) at Ce1 and +22.0 (asymmetry 0.39) at Ce2. That isn't given as a value, since the f shell may be partly filled, and this calculation can't be relied on for which of its orbitals are filled.", "By Löwdin's projections, As's p orbital along the axis of Vzz holds 1.19 electrons, and the two across it 1.27 each on average. These counts move charge from anions to cations, so they compare only between sites with like neighbours, and to about 0.03 electron. In our tests an imbalance of under 0.2 electron followed the gradient poorly.", "The remaining notes are on the crystal's structure and ground state.", "In r²SCAN, a gap as narrow as this crystal's is often half the real one, or less."]}, "run_times": {"this_property": ["r²SCAN single point with electric field gradients (7 atoms, 288 k-points): 58 s on 4 vCPUs (Intel Xeon).", "r²SCAN single point (7 atoms, 288 k-points): 35 s on 4 vCPUs (Intel Xeon).", "Together these used 6.2 vCPU-minutes."]}}